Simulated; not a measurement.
{"formula": "GdRhIn", "space_group": "P-62m", "property": "magnetic moments under pressure", "method": {"name": "r²SCAN, from cells of slightly less and more volume with the shape and atoms relaxed, at 0 K", "program": "dft", "known_error": "In our tests of r²SCAN on three strongly magnetic metals, the net moment's fall with pressure was within 12% of the measured one in two of them, but three times too small in YFe₂, and in 29 crystals whose d ln m/d ln V was 1 or more, another meta-GGA found no magnetic order in half, and typically differed by a factor of two in the rest."}, "notes": ["The remaining notes are on the crystal's structure and ground state.", "A real form can lie above another if it is made at high pressure or temperature. DFT can also misrank two forms, as r²SCAN puts rutile above anatase, and hcp Co above bcc.", "r²SCAN can choose the wrong magnetic order in a metal."], "caution": "The crystal's structure or ground state is in some doubt; see the notes after the results.", "structure": {"cell": {"a": 7.501, "c": 3.964}, "sites": [["Gd", "3f", 0.4086, 0, 0], ["Rh", "1a", 0, 0, 0], ["Rh", "2d", "1/3", "2/3", 0.5], ["In", "3g", 0.7463, 0, 0.5]], "relaxed_in": "r²SCAN", "starting_structure": "a measured one from the Crystallography Open Database"}, "values": {"log_moment_slope_with_log_volume": 0.04, "hydrostatic_bulk_modulus_GPa": 103}, "ground_state": {"method": "r²SCAN", "program": "dft", "energy_above_hull_meV_per_atom": 9, "magnetic_order": "antiferromagnetic", "kind_of_order_is_decided_in_this_method": false}, "notes_on_the_results": {"notes": ["With 2% less and more volume (steps of 0.02 in ln V), and the shape and atoms relaxed, in the same magnetic order, the pressure changes by +2.16 and −1.98 GPa, which is a bulk modulus of 103 GPa. Each 1% of volume changes a by 0.30% and c by 0.40%.", "The integral of the spin density's size, which is 2.46 μB per atom, changes by −0.07% when squeezed and by +0.08% when stretched, so d ln m/d ln V is 0.04.", "The remaining notes are on the crystal's structure and ground state.", "The crystal lies 9 meV per atom above another structure of this formula, one built by analogy with a form of LuRhIn, in space group Pnma.", "The magnetic order is undecided, since the lowest states are too close to rank with confidence."]}, "run_times": {"this_property": ["r²SCAN relaxation in a fixed cell, 8 runs (18 atoms, 240 k-points, spin-polarised): from 2.5 min (2 steps) to 4.3 min (4 steps) on 16 vCPUs (AMD EPYC), summing to 27 min."]}}